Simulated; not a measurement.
{"formula": "Ca2Ir2Zn3Sn", "space_group": "Cm", "property": "orbital make-up of the electronic states", "method": {"name": "r²SCAN, with Löwdin's projections of the states", "program": "our DFT code", "known_error": "In our tests on 61 crystals, our DFT code and VASP agreed within 0.05 eV on a centre and 1 point on a share nine times in ten, but another choice of orbitals often changes a share by 10 to 60% of itself, and typically moves a centre by 0.1 eV, or by 0.3 for an early metal's d and 0.7 for a metal's p."}, "notes": ["Our DFT code projects the states on free atoms' orbitals, made orthogonal by Löwdin's method, and our own script averages over energy, so counts and shares are approximate.", "A shell's centre is the mean energy of the middle 80% of its filled states, over all its element's atoms, and its marks are the means around their 10% and 90% points. Its count includes its share of the bonds, so a formally empty shell has one too.", "In our tests against measurement (in arXiv:1505.05245 and arXiv:2007.11150), r²SCAN put the d states of Zn and Cd 1.6 to 3.2 eV too high.", "Energies are from the Fermi level, and states are counted down to −12 eV, or −17 for Zn 3d, Sn 5s and Sn 5p. A shell may have gaps between its marks, so its centre is a mean and needn't be a level. Weight in a distant band can pull a mark far out, and the centre too.", "Densities of states are of both spins, and are converged to about 5%, except beside narrow peaks and in dips. Those at the Fermi level are averaged over about 0.1 eV, so beside a steep edge they take in its tail.", "The rest of the states lies in shells that aren't named, such as most elements' outer s, or in no orbital, as between the atoms. Most metals' empty p shells aren't projected on, so their neighbours' counts and shares take in part of that weight.", "The empty d shell of Ca is projected on for the shares, and not for the counts.", "The d shell of Ca is wide enough to take in part of the neighbours' states, so its weight at the Fermi level can be too high.", "These states are calculated without spin–orbit coupling, which would split Ir 5d and Sn 5p."], "structure": {"cell": {"a": 10.443, "b": 4.149, "c": 7.394, "beta": 89.4}, "sites": [["Ca", "2a", 0, 0, 0], ["Ca", "2a", 0.1257, 0, 0.5175], ["Ir", "2a", 0.2787, 0, 0.0182], ["Ir", "2a", 0.8421, 0, 0.5163], ["Zn", "2a", 0.3877, 0, 0.713], ["Zn", "2a", 0.7106, 0, 0.206], ["Zn", "2a", 0.7279, 0, 0.8274], ["Sn", "2a", 0.4184, 0, 0.3173]], "relaxed_in": "r²SCAN", "starting_structure": "a calculated one from the Open Quantum Materials Database"}, "values": {"filled_shells": {"Ir 5d": {"electrons_per_atom": 8.6, "centre_eV": -2.37, "lower_mark_eV": -4.4, "upper_mark_eV": -1.1}, "Zn 3d": {"electrons_per_atom": 10.0, "centre_eV": -7.21, "lower_mark_eV": -7.5, "upper_mark_eV": -6.8}, "Sn 5s": {"electrons_per_atom": 1.6, "centre_eV": -7.81, "lower_mark_eV": -9.4, "upper_mark_eV": -2.8}, "Sn 5p": {"electrons_per_atom": 3.2, "centre_eV": -3.27, "lower_mark_eV": -6.0, "upper_mark_eV": -0.6}}, "states_at_the_fermi_level_per_eV_per_atom": 0.5, "mean_states_per_eV_per_atom_in_ranges_from_the_fermi_level": {"−1.5 to 0 eV": 0.49, "−0.3 to 0 eV": 0.45, "0 to 0.3 eV": 0.51, "0 to 1.5 eV": 0.45}, "shares_at_the_fermi_level_percent": {"Ir 5d": 26, "Ca 3d": 18, "Sn 5p": 16, "Sn 5s": 1, "Zn 3d": 1, "the rest": 38}, "states_at_the_fermi_level_per_eV_per_atom_of_its_element": {"Ca 3d": 0.36, "Ir 5d": 0.52, "Zn 3d": 0.013, "Sn 5s": 0.06, "Sn 5p": 0.63}}, "ground_state": {"method": "r²SCAN", "program": "our DFT code", "energy_above_hull_meV_per_atom": 66, "magnetic_order": "none"}, "notes_on_the_results": {"notes": ["Within 1.5 eV of the Fermi level the density of states, per eV and atom and averaged over about 0.1 eV, is highest (0.83) at the lower end of that range. Within 1.5 eV of the Fermi level it is lowest (0.32) at −0.95 eV."]}, "run_times": {"this_property": ["Our DFT code, r²SCAN single point with density of states, 2 runs (8 atoms, 405 k-points, 2,601-point k-mesh for the density of states): 75 s each on 16 vCPUs (AMD EPYC).", "Of these, the runs added for the analysis of the shells (methods run: r²SCAN) used 20 vCPU-minutes.", "Of these, the runs added for the analysis of the Fermi level (methods run: r²SCAN) used 20 vCPU-minutes.", "A calculation may also rest on runs that weren't added for it."]}}